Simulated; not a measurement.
{"formula": "Cs2Ag2TiS4", "space_group": "P4_2/mcm", "property": "dielectric response", "method": {"name": "r²SCAN perturbation theory for the field, and r²SCAN+rVV10 finite displacements for the vibrations, at 0 K", "program": "dft", "known_error": "In our tests against measurements, in r²SCAN, electronic permittivities under 5, in transition metals' compounds, were typically 10% off (4 crystals), and static ones under 20 were 4% off (85, mostly measured at room temperature)."}, "notes": ["The indices and the reflectance, at normal incidence, hold well below the gap and above the vibrations, and the polarisability is by Clausius and Mossotti's relation. A single permittivity is a mean over directions, and the single index and the reflectance follow from the mean electronic permittivity. The principal indices are listed lowest first, and the birefringence is their spread.", "Tensors have x along a and y in the plane of a and b, and a Born tensor is that of the atom at its site's listed position, with a row for each direction of the field.", "The listed frequencies are harmonic, at Γ and transverse, with each degenerate set given once. Stability away from Γ wasn't calculated.", "The remaining notes are on the crystal's structure and ground state.", "r²SCAN+rVV10 puts Cu's and Ag's filled d levels too high, so such a compound's gap is typically 0.6 to 1.1 eV too narrow, and can close."], "structure": {"cell": {"a": 6.005, "c": 13.597}, "sites": [["Cs", "4i", 0.2714, 0.2714, 0], ["Ag", "4e", 0, 0.5, 0.25], ["Ti", "2b", 0, 0, 0.25], ["S", "8o", 0.2158, 0.2158, 0.3513]], "relaxed_in": "r²SCAN+rVV10", "starting_structure": "a measured one from the Crystallography Open Database"}, "values": {"static_permittivity": 7.47, "electronic_permittivity": 4.65, "ionic_permittivity": 2.82, "refractive_index": 2.16, "principal_refractive_indices": [2.029, 2.217, 2.217], "birefringence": 0.187, "reflectance_below_the_gap": 0.134, "electronic_polarisability_Å3_per_formula_unit": 32.1, "static_permittivity_tensor": [[7.59, 0, 0], [0, 7.59, 0], [0, 0, 7.24]], "electronic_permittivity_tensor": [[4.91, 0, 0], [0, 4.91, 0], [0, 0, 4.12]], "born_charges_e": [{"site": "Cs", "mean": 1.45, "tensor": [[1.3, 0, 0], [0, 1.3, 0], [0, 0, 1.74]]}, {"site": "Ag", "mean": 0.51, "tensor": [[0.59, 0, 0], [0, 0.56, 0], [0, 0, 0.39]]}, {"site": "Ti", "mean": 2.26, "tensor": [[2.56, 0, 0], [0, 2.56, 0], [0, 0, 1.67]]}, {"site": "S", "mean": -1.55, "tensor": [[-1.58, -0.29, -0.74], [-0.29, -1.58, -0.74], [-0.47, -0.47, -1.48]]}], "infrared_active_frequencies_cm-1": [44, 54, 71, 77, 120, 142, 180, 184, 256, 409, 413], "permittivity_that_each_adds": [0.07, 0.21, 0.74, 0.52, 0.38, 0.26, 0.08, 0.02, 0.09, 0.34, 0.12], "other_optical_frequencies_cm-1": [31, 55, 55, 56, 59, 61, 62, 62, 74, 75, 75, 132, 142, 174, 186, 205, 206, 224, 224, 255, 271, 271, 364, 365, 400, 431], "highest_polar_longitudinal_frequency_cm-1": 431}, "ground_state": {"method": "r²SCAN+rVV10", "program": "dft", "energy_above_hull_meV_per_atom": 0, "magnetic_order": "none"}, "notes_on_the_results": {"notes": ["Of the 2.82 that the ions add to the mean permittivity, 0.74 comes from the vibration at 71 cm⁻¹ (kinetic energy 38% Ag, 34% Cs and 20% S), 0.52 from that at 77 cm⁻¹ (54% Cs and 41% Ag) and 0.38 from that at 120 cm⁻¹ (39% S, 36% Ti and 20% Ag). The lowest vibration that adds 0.1 or more is at 54 cm⁻¹ (55% Cs and 43% Ag), and adds 0.21. The polar vibrations' mean frequency, weighted by what each adds and taken over inverse squares, is 88 cm⁻¹. That leaves out those under 54 cm⁻¹, which together add only 0.07.", "The lowest optical vibration's kinetic energy is 63% Ag, 16% Cs and 16% S, and the highest one's 50% S and 49% Ti.", "The structure's symmetry forbids piezoelectricity."]}, "run_times": {"this_property": ["r²SCAN+rVV10 finite-difference Γ-point phonons with their ground state (18 atoms, 32 k-points): 98 s on 16 vCPUs (Intel Xeon).", "r²SCAN DFPT permittivity and Born charges with their ground state (18 atoms, 32 k-points, further k-points of its own for the field's response): 26 s on 16 vCPUs (AMD EPYC).", "Together these used 33 vCPU-minutes."]}}